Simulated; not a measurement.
{"formula": "Sr10(PO4)6S", "space_group": "P-3", "property": "spin–orbit splittings at the band edges", "method": {"name": "r²SCAN with spin–orbit coupling", "program": "dft", "known_error": "In our tests on 11 semiconductors with no atom heavier than tellurium, r²SCAN's split-off energies were typically 5% under the measured ones (in Carrier and Wei, arXiv:cond-mat/0403409), while its gaps are usually too narrow, and its spin splittings have had only one test against measurement (Sakano et al., arXiv:1205.3005)."}, "notes": ["The bands, and so the gap, were made self-consistent with spin–orbit coupling, with no atom moved.", "The crystal has an inversion, which with time reversal keeps every level twofold, so no band's spins are split.", "The remaining notes are on the crystal's structure and ground state.", "The gap in r²SCAN is typically 20 to 30% too narrow, by our tests."], "structure": {"cell": {"a": 9.825, "c": 7.216}, "sites": [["Sr", "2d", "1/3", "2/3", 0.0192], ["Sr", "2d", "1/3", "2/3", 0.5212], ["Sr", "6g", 0.0133, 0.2584, 0.7583], ["P", "6g", 0.0299, 0.3993, 0.2527], ["O", "6g", 0.0661, 0.312, 0.4056], ["O", "6g", 0.0999, 0.3813, 0.0694], ["O", "6g", 0.1135, 0.5778, 0.2936], ["O", "6g", 0.1495, 0.6697, 0.7613], ["S", "1a", 0, 0, 0]], "relaxed_in": "r²SCAN", "starting_structure": "a measured one from the Crystallography Open Database"}, "values": {"r²SCAN_gap_without_the_coupling_eV": 3.89, "r²SCAN_gap_with_the_coupling_eV": 3.88, "valence_top_at": "Γ", "conduction_bottom_at": "Γ", "valence_spin_splitting_meV": 0, "valence_spin_splitting_coefficient_α_eV_Å": 0, "conduction_spin_splitting_meV": 0, "conduction_spin_splitting_coefficient_α_eV_Å": 0}, "ground_state": {"method": "r²SCAN", "program": "dft", "energy_above_hull_meV_per_atom": 0, "magnetic_order": "none"}, "notes_on_the_results": {"notes": ["Without the coupling, neither edge is a threefold level that lies clear of the other bands, so no split-off energy is given."]}, "run_times": {"this_property": ["r²SCAN+SOC single point with band energies (41 atoms, 18 k-points, with a search for the band edges over many further k-points): 39 s on 16 vCPUs (AMD EPYC)."]}}